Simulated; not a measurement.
{"formula": "InHS", "space_group": "C2/m", "property": "point defect", "of": {"defect": "H vacancy"}, "method": {"name": "r²SCAN+rVV10 supercell at one k-point, searched from several starting structures in PBEsol, corrected for its size, and set against HSE06's band edges", "program": "VASP 6.6.1, with our DFT code for the band edges and the permittivity, and pydefect 0.10.1 for the correction"}, "notes": ["Charges from +1 to −3 were calculated, in a supercell of 48 atoms whose images lie 10.2 Å apart. There, at one mean-value k-point, away from Γ, VASP relaxed eight defect structures with PBEsol, and then, with r²SCAN+rVV10, the best at each charge that the defect held. A relaxation stops, often at its first step in the second functional, once it is predicted to gain under 4 meV more in the first or 8 meV in the second, and that gain is counted. One that runs out of steps may have up to 50 meV left. The size correction (after Kumagai and Oba) uses a static permittivity of 3.5 to 8.0 by axis.", "Only the nearest neighbours are listed, so longer bonds may be left out.", "The remaining notes are on the crystal's structure and ground state.", "The gap in r²SCAN+rVV10 is typically 20 to 30% too narrow, by our tests."], "caution": "Some of these results are doubtful; see the notes after them.", "structure": {"cell": {"a": 6.697, "b": 3.865, "c": 10.391, "beta": 90.94}, "sites": [["In", "4i", 0.0032, 0, 0.1342], ["H", "4i", 0.0551, 0, 0.5053], ["S", "4i", 0.3271, 0, 0.7528]], "relaxed_in": "r²SCAN+rVV10", "starting_structure": "a calculated one from the Open Quantum Materials Database"}, "values": {"stable_charges": null, "transition_levels": null, "formation_energy_with_fermi_level_at_valence_band_top_eV": null, "formation_energy_with_fermi_level_in_mid_gap_eV": null}, "ground_state": {"method": "r²SCAN+rVV10", "program": "our DFT code", "energy_above_hull_meV_per_atom": 26, "magnetic_order": "none"}, "notes_on_the_results": {"notes": ["The band edges are HSE06's, by our DFT code, 2.5 eV apart. Aligned by the mean electrostatic potential, HSE06's valence-band top lies 0.29 eV below r²SCAN+rVV10's, and its conduction-band bottom 0.18 eV above r²SCAN+rVV10's, whose gap is 2.08 eV with the supercell's settings. Unless it is said below, a deep level stays put while those edges move, so its depth changes by that edge's shift.", "The defect's levels aren't settled, since at a charge of −3 the whole cell rearranged. Started from the same rearrangement, the perfect supercell gains nothing that matters in PBEsol, so the rearrangement is the defect's own, and reaches too far for this cell.", "The study goes on without counting those runs of the defect, so none of the numbers below is settled. That leaves no calculated state at a charge of −3, though one there may be stable. It may lie far lower, so any formation energy below may be far too high, and any charge beyond those that were calculated is a guess. As the Fermi level rises through the gap, the defect's charge goes from +1 to −1. (+1/−1) lies 1.96 eV above the valence-band top and 0.59 eV below the conduction-band bottom. It takes more than one electron at once (negative U), and there the charge 0 lies 0.18 eV higher.", "At a charge of −1, one H atom nearby moves 1.7 Å away from the site, and then has 1 S at 1.36 Å. At a charge of +1, one H atom nearby moves 2.4 Å away from the site, and then has 1 S at 1.35 Å.", "Formation energy, not settled: 0.74 eV with the Fermi level in mid-gap (−0.54 eV at the valence-band top and 0.83 eV at the conduction-band bottom), with a chemical potential, counted from the element at 0 K, of 0.00 eV for H. By these energies the crystal can't form from H₂ at 1000 K and 1 bar (−0.71 eV for H), so, of the growths that its competing phases allow, the one that needs the least of that gas is taken, whether or not it is the best. Where the energy is below zero, the defect would form until it had moved the Fermi level. These energies put the crystal 25 meV per atom above its competing phases of other formulas, which is within the functional's error, so it is taken as level with them, which narrows the chemical potentials' range or fixes them.", "At a charge of −1 the defect can capture a hole from the valence-band top, which frees 1.78 eV. Its luminescence isn't settled, since its levels aren't, so these numbers are only for information. The atoms then move, by 8.4 amu^½ Å in mass-weighted distance, and give 0.56 eV to phonons, so the emission peaks at 1.22 eV. Of that relaxation, 0.06 eV is the correction for the cell's size, mostly for the ions' polarisation beyond it. The motion and its forces are only those within the cell. By the forces that set off that motion, the phonons' mean energy is 32 meV, and so the Huang–Rhys factor is 18. That makes the band 0.32 eV wide at half its height in the cold, and 0.43 eV at 300 K. The two states' parabolas cross 0.66 eV up, which is the classical barrier to capture without light. Any error in HSE06's gap passes into these energies. This capture is at the level (0/−1), 1.78 eV above the valence-band top and 0.77 eV below the conduction-band bottom. That isn't among the levels above, since the state at a charge of 0 misses being stable by 0.18 eV where it comes nearest. In that state, with one unpaired electron and 54% of the atoms' spin on two In, one H atom nearby moves 2.2 Å away from the site, and then has 1 S at 1.40 Å.", "At a charge of −3 at least one starting structure didn't settle, or rearranged the whole cell, and is left out.", "These further numbers aren't settled. A state at a charge of −3 isn't counted, since the whole cell rearranged. If it is counted, then by r²SCAN+rVV10's own states, at +1, 0, −1, −2 and −3, the uncounted state at a charge of −3 misses being stable by 0.77 eV.", "The remaining notes are on the crystal's structure and ground state.", "The crystal's relaxation began in space group P-1 with 6 atoms in the primitive cell, and ended within 0.03 Å of the higher symmetry of space group C2/m."], "on_the_method": {"known_error": "This sort of defect wasn't checked systematically, but donors' levels deeper than 0.1 eV were 0.4 eV from measured ones on average, and anion vacancies' 0.6 eV; formation energies were 0.5 eV off for Schottky and Frenkel pairs, nearly all in halides, and a like calculation of neutral oxygen vacancies was 0.8 eV off."}}, "run_times": {"this_property": ["Our DFT code, r²SCAN single point, 2 runs (6 atoms): 7 s (72 k-points) and 17 s (300 k-points) on 4 vCPUs (Intel Xeon).", "Our DFT code, r²SCAN single point with band energies, 3 runs (6 atoms): from 9 s (160 k-points, bands at 4 k-points) to 22 s (72 k-points, bands at 235 k-points) on 4 vCPUs (Intel Xeon), summing to 45 s.", "Our DFT code, HSE06 single point with band energies (6 atoms, 72 k-points, bands at 3 k-points): 54 s on 16 vCPUs (Intel Xeon).", "Our DFT code, r²SCAN DFPT Γ-point phonons, permittivity and Born charges with their ground state (6 atoms, 140 k-points, further k-points of its own for the field's response): 28 s on 16 vCPUs (Intel Xeon).", "pydefect, finite-size charge corrections, 11 runs: 2 to 3 s each on 4 vCPUs, summing to 23 s.", "Its runs, timed or not, include those on the perfect crystal, and any on an element, but not those behind its hull of competing phases."]}}